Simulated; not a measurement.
{"formula": "Mg3Al2Se6", "space_group": "R3", "property": "refractive index and optical absorption", "method": {"name": "r²SCAN+rVV10 by independent particles, moved to HSE06's gap, without excitons, local fields, phonons or spin–orbit coupling", "program": "dft", "known_error": "In our tests on 54 crystals with direct gaps over 1.2 eV, it missed the refractive index measured below the gap by 3% on average, while Abbe numbers were about a quarter too high, and absorption near the edge was often only half the measured."}, "notes": ["The onsets share the error of HSE06's gap. In our tests on 150 semiconductors to which it gave 1 to 4 eV, HSE06 missed the measured gap by 0.3 eV on average, and was up to about 1 eV too narrow in ionic ones.", "The remaining notes are on the crystal's structure and ground state.", "The gap in r²SCAN+rVV10 is typically 20 to 30% too narrow, by our tests."], "values": {"refractive_index_at_long_wavelengths": 2.19, "electronic_permittivity": 4.79, "refractive_index_at_589_nm": 2.28, "refractive_index_at_589_nm_by_polarisation": {"across c": 2.28, "along c": 2.29}, "birefringence_at_long_wavelengths": 0.013, "birefringence_at_589_nm": 0.015, "abbe_number": 17, "onset_of_direct_absorption_at_1_per_μm_eV": 3.5, "onset_above_band_gap_eV": 0.34, "onset_of_direct_absorption_at_10_per_μm_eV": 4.46, "direct_absorption_at_589_nm_per_μm": 0, "efficiency_of_an_ideal_solar_cell_0.5_μm_thick_by_direct_absorption_percent": 1.8}, "structure": {"cell": {"a": 7.109, "c": 19.646}, "sites": [["Mg", "9b", 0.0048, 0.3133, 0], ["Al", "3a", 0, 0, 0.1686], ["Al", "3a", 0, 0, 0.5046], ["Se", "3a", 0, 0, 0.2907], ["Se", "3a", 0, 0, 0.6276], ["Se", "3a", 0, 0, 0.9449], ["Se", "9b", 0.0251, 0.3348, 0.1315]], "relaxed_in": "r²SCAN+rVV10", "starting_structure": "a calculated one, made by putting other elements into a structure from the Materials Project or the Crystallography Open Database and relaxing it with the learned potential PET-OMat"}, "ground_state": {"method": "r²SCAN+rVV10", "program": "dft", "energy_above_hull_meV_per_atom": 49, "magnetic_order": "none"}, "notes_on_the_results": {"notes": ["Every transition is moved up by 0.42 eV, which makes the least direct gap 3.19 eV, as in HSE06. The band gap in HSE06 is 3.16 eV, and without phonons nothing is absorbed between the two.", "The transition across r²SCAN+rVV10's least direct gap, at Γ, is allowed: its Kane energy 2|p|²/m is 1.62 eV, as a mean over polarisations (0.00 across c and 4.9 along c).", "Direct absorption that is under 1 per μm, but can still matter in a thick piece, begins at the least direct gap of 3.19 eV.", "Some polarisation reaches 1 per μm at 3.22 eV, and at 3.62 eV all of them do, a spread of 0.40 eV. By axis, it is first reached at 3.62 eV across c and 3.22 eV along c.", "Up to 10 eV, the mean ε₂, smoothed, has a peak of 9.3 at 6.9 eV.", "Sunlight (AM1.5G) offers 1.2 mA/cm² above the band gap of 3.16 eV, of which a film 500 nm thick on a mirror, with no reflection at its front, absorbs 0.7. With only the radiative loss of a perfect absorber with that gap, a film's efficiency would be 1.8%."]}, "run_times": {"this_property": ["HSE06 single point with band energies (11 atoms, 50 k-points, bands at 3 k-points): 48 s on 16 vCPUs (AMD EPYC).", "r²SCAN+rVV10 single point with independent-particle optics, 2 runs (11 atoms, 4×4×4 k-mesh): 54 s (1 k-point for the optics, 23 empty bands) and 15 min (53 empty bands) on 4 vCPUs (AMD EPYC).", "Together these used 77 vCPU-minutes."]}}